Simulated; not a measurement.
{"formula": "Lu3As2Se", "space_group": "P-3m1", "property": "optical response and colour of a metal", "method": {"name": "r²SCAN", "program": "dft", "known_error": "In our tests on 21 metals, its reflectance near 633 nm missed the measured one by 4 percentage points in the median, but by 19 to 28 in copper, TiN and AuAl₂, and in an earlier test by 38 in VN."}, "notes": ["The spectrum is that of independent particles, without local fields or spin–orbit coupling. The free electrons' damping isn't calculated, but taken as 0.1 eV. The transitions between bands are smeared by 0.1 eV, and their lifetimes, which would smooth peaks and dips, are left out.", "A reflectance is a flat surface's at normal incidence, and the colour is that of its mirror reflection in daylight. They and ε are means over polarisations. The film is free-standing and has that mean ε, and the sunlight is AM1.5G. The sphere is far smaller than the wavelength, and a value for a range is a mean over photon energy.", "The lowest plasmon is taken as the first energy at which ε₁ rises through zero with an ε₂ under 2, or under 5 if that zero is sharp. The strongest peak of energy loss can lie far higher."], "caution": "The crystal's structure or ground state is in some doubt; see the notes after the results.", "values": {"unscreened_plasma_energy_of_free_electrons_eV": 4.2, "least_unscreened_plasma_energy_over_polarisations_eV": 3.53, "polarisation_of_plasmon_and_onset": "across c", "lowest_plasmon_eV": 1.43, "interband_onset_eV": null, "width_of_clear_window_above_plasmon_eV": 0.41, "reflectance_percent": {"450 nm": 31, "550 nm": 27, "633 nm": 24, "650 nm": 22}, "permittivity_at_633_nm": {"ε1": 7.8, "ε2": 2.5}, "interband_ε2": {"0.5 eV": 27, "0.75 eV": 5.2, "1 eV": 1.7, "1.25 eV": 0.8, "1.5 eV": 0.47, "2 eV": 2.8, "3 eV": 7.9, "5 eV": 9.9}, "colour_CIELAB": {"L*": 59, "a*": 0, "b*": -6, "C*": 6}, "sunlight_absorbed_by_an_opaque_piece_percent": 58, "daylight_through_a_10_nm_film_percent": 60, "width_of_hyperbolic_range_eV": 0.0, "absorption_of_a_small_sphere_in_water_um2_per_um3": {"400 to 700 nm": 7.0, "700 to 1350 nm": 19}, "mean_interband_ε2_from_800_to_2500_nm": 4.3}, "structure": {"cell": {"a": 4, "c": 9.819}, "sites": [["Lu", "1a", 0, 0, 0], ["Lu", "2d", "1/3", "2/3", 0.3206], ["As", "2d", "1/3", "2/3", 0.8333], ["Se", "1b", 0, 0, 0.5]], "relaxed_in": "r²SCAN", "starting_structure": "a calculated one from the Open Quantum Materials Database"}, "ground_state": {"method": "r²SCAN", "program": "dft", "energy_above_hull_meV_per_atom": 9, "magnetic_order": "none"}, "notes_on_the_results": {"notes": ["The free electrons' plasma energy is 4.20 eV (4.5 across c and 3.5 along c). The plasmon is given for light polarised across c, where the crystal conducts best. With the transitions between bands, the lowest plasmon lies at 1.43 eV, where that polarisation's ε₁ rises through zero and ε₂, with the free electrons' part, is 1.0. By axis, the lowest plasmons are: 1.43 eV across c and 1.48 eV along c.", "Up to 8 eV, the mean ε₂ of the transitions between bands has local peaks of 38 at 0.4 eV and 10 at 5.3 eV. For light polarised across c, the ε₂ of the transitions between bands is already over 1 at 0.3 eV, the lowest energy that is looked at, so no onset is given. But it falls under 1 higher up. Counting only energies below 5 eV, it stays there longest from 0.92 eV, and that stretch ends at 1.84 eV. It stays under 1 from the plasmon up to 1.84 eV, which is a clear window of 0.41 eV.", "At 633 nm, depending on the polarisation, it reflects 25% across c and 22% along c, a contrast of 3 points.", "Between 0.5 and 5 eV, a small sphere of it in water absorbs with its most prominent peak at 1.27 eV, where its cross-section for each volume is 81 μm² per μm³ and ε is −3.2 + 1.4i for the polarisation that absorbs most. The sphere's plasmon needs ε₁ near −3.5 and a small ε₂.", "From 6.27 eV to 6.54 eV, ε₁ is negative for one polarisation and positive for another, and that is the widest of several such stretches. But to count as hyperbolic it has to be larger in size than ε₂ in both, and no such range is 0.05 eV wide. Within that stretch it comes nearest at 6.49 eV, where ε is −0.19 + 8.3i across c and 0.20 + 8.3i along c.", "The remaining notes are on the crystal's structure and ground state.", "The crystal lies 9 meV per atom above another structure of this formula, one built by analogy with a form of Tm₃As₂Se, in space group Immm."]}, "run_times": {"this_property": ["r²SCAN single point with independent-particle optics (6 atoms, 605 k-points, 116 bands, k·p interpolation between the k-points): 41 s on 4 vCPUs (AMD EPYC)."]}}